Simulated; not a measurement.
{"formula": "CoNi3Pt12", "space_group": "P4/mmm", "property": "Bader charges", "method": {"name": "r²SCAN, with Bader's analysis of the density", "program": "our DFT code", "known_error": "In our tests on over 100 crystals, our DFT code's and VASP's mean charges of an element differed by 0.01 e in the median, and by about 0.3 e at most, in perchlorates, where our DFT code's match a calculation with all the electrons."}, "notes": ["Sites are numbered by element in the order of the structure's list, and are given only where an element's atoms differ by 0.05 e or more.", "A Bader charge is not an oxidation state: in a salt it's usually smaller, and in an alloy it also counts how the atoms share the space.", "Our own script averages the atoms' charges, and gives any maximum of the density on a bond between two like atoms of a non-metal or metalloid to those atoms.", "Electrons between the atoms, as in an electride, count as an atom's unless the density has a maximum there.", "The values leave out spin–orbit coupling.", "The remaining notes are on the crystal's structure and ground state.", "r²SCAN puts the magnetic metals Cr, Fe and Co too low in energy beside many of their compounds, so one that has been made can seem unstable, most of all where that element is among its competing phases.", "r²SCAN can give a metal moments that are too large, or that the real one lacks, and can choose the wrong order."], "caution": "The crystal's structure or ground state is in some doubt; see the notes after the results.", "structure": {"cell": {"a": 3.858, "c": 15.454}, "sites": [["Co", "1a", 0, 0, 0], ["Ni", "1b", 0, 0, 0.5], ["Ni", "2g", 0, 0, 0.2515], ["Pt", "1c", 0.5, 0.5, 0], ["Pt", "1d", 0.5, 0.5, 0.5], ["Pt", "2h", 0.5, 0.5, 0.2502], ["Pt", "4i", 0, 0.5, 0.1253], ["Pt", "4i", 0, 0.5, 0.3754]], "relaxed_in": "r²SCAN", "starting_structure": "a calculated one from the Alexandria database"}, "values": {"mean_charges_e": {"Co": 0.79, "Ni": 0.56, "Pt": -0.21}, "charges_of_unlike_sites_e": {"Pt1": -0.25, "Pt2": -0.18, "Pt3": -0.19, "Pt4": -0.22, "Pt5": -0.19}, "mean_basin_volumes_Å3": {"Co": 9.7, "Ni": 9.9, "Pt": 15.9}}, "ground_state": {"method": "r²SCAN", "program": "our DFT code", "energy_above_hull_meV_per_atom": 10, "magnetic_order": "ferromagnetic"}, "notes_on_the_results": {"notes": ["The remaining notes are on the crystal's structure and ground state.", "A distortion to a lower symmetry shifts atoms by up to 0.03 Å, which is averaged out in the structure that is given."]}, "run_times": {"this_property": ["Our DFT code, r²SCAN single point with Bader charges (64 atoms, 216 k-points, spin-polarised): 52 min on 32 vCPUs (Intel Xeon)."]}}